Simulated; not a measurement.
{"formula": "BiZnF5", "space_group": "C2/c", "property": "Seebeck coefficient against doping and temperature", "of": {"carriers": "holes"}, "method": {"name": "Boltzmann equation at a constant relaxation time, on HSE06's bands with spin–orbit coupling, as our own script fitted them to its levels and r²SCAN's", "program": "The DFT code and BoltzTraP2 26.3.1", "known_error": "In our only tests with gaps over 1 eV in r²SCAN, on three oxides and TiCoSb, whose gaps reach 2.2 eV, it fell short of all 14 measured coefficients, typically by a third."}, "notes": ["BoltzTraP2 interpolated the bands from 579 k-points that symmetry leaves distinct, and misses further points near the edges by about 1 meV.", "Each mass is that of one parabolic band with as many holes and the same conductivity or Seebeck coefficient.", "While one sign of carrier conducts, the coefficient depends on how the relaxation time changes with energy, and not on its length. The second set of values has scattering in proportion to the density of states, which in doped crystals missed measurements by more, nearly always falling short, and sometimes had the wrong sign.", "The highest power factor is sought among the dopings of 10¹⁷ to 10²¹ per cm³ that give the coefficient the carriers' own sign, and leave the Fermi level within 0.5 eV of the gap.", "Doping only moves the Fermi level in the static crystal's bands, which is crude at 10²¹ per cm³. Phonon drag and polarons are left out, and whether the crystal can be so doped or so heated isn't calculated.", "The remaining notes are on the crystal's structure and ground state.", "Without spin–orbit coupling, the gap in r²SCAN of a compound of Pb, Bi or Po can be far wider than the real one, as it is in PbTe and Bi₂Te₃.", "With spin–orbit coupling a gap in r²SCAN is usually too narrow, so it needn't be nearer the real one than the gap without."], "caution": "Some of these results are doubtful; see the notes after them.", "values": {"net_doping_per_cm3": [1e+18, 1e+19, 1e+20, 1e+21], "seebeck_coefficient_microvolt_per_K": {"300 K": [688, 489, 290, 96], "600 K": [741, 542, 344, 145], "900 K": [769, 571, 372, 172]}, "seebeck_coefficient_with_scattering_by_density_of_states_microvolt_per_K": {"300 K": [678, 480, 282, 82], "600 K": [727, 529, 330, 130], "900 K": [757, 559, 360, 162]}, "seebeck_coefficient_by_axis_microvolt_per_K": {"best conducting": {"300 K": [687, 489, 290, 94], "600 K": [738, 539, 341, 141], "900 K": [764, 566, 367, 166]}, "second": {"300 K": [686, 488, 289, 94], "600 K": [742, 544, 345, 149], "900 K": [776, 578, 379, 182]}, "third": {"300 K": [718, 520, 323, 140], "600 K": [797, 599, 400, 201], "900 K": [826, 628, 429, 227]}}, "conductivity_over_relaxation_time_1e18_per_ohm_m_s": {"300 K": [0.021, 0.21, 2.1, 21], "600 K": [0.02, 0.2, 2.0, 19], "900 K": [0.018, 0.18, 1.8, 17]}, "conductivity_over_relaxation_time_by_axis_1e18_per_ohm_m_s": {"best conducting": {"300 K": [0.051, 0.51, 5.2, 50], "600 K": [0.047, 0.47, 4.7, 44], "900 K": [0.042, 0.42, 4.1, 38]}, "second": {"300 K": [0.011, 0.11, 1.1, 10], "600 K": [0.01, 0.1, 1.0, 9.4], "900 K": [0.0091, 0.091, 0.91, 8.6]}, "third": {"300 K": [0.0016, 0.016, 0.16, 2.0], "600 K": [0.0022, 0.022, 0.22, 2.5], "900 K": [0.0025, 0.025, 0.26, 2.8]}}, "fermi_level_below_the_valence_band_top_eV": {"300 K": [-0.15, -0.09, -0.03, 0.06], "600 K": [-0.34, -0.23, -0.1, 0.04], "900 K": [-0.55, -0.37, -0.19, 0.01]}, "conductivity_mass_in_electron_masses": {"300 K": [1.3, 1.3, 1.3, 1.4], "600 K": [1.4, 1.4, 1.4, 1.5], "900 K": [1.6, 1.6, 1.6, 1.7]}, "seebeck_mass_in_electron_masses": {"300 K": [4.5, 4.5, 4.4, 3.4], "600 K": [3.4, 3.4, 3.3, 2.9], "900 K": [2.8, 2.8, 2.8, 2.5]}, "highest_power_factor_over_relaxation_time_1e10_W_per_m_K2_s": {"300 K": 25, "600 K": 41, "900 K": 50}, "doping_at_that_power_factor_per_cm3": {"300 K": 4e+20, "600 K": 7e+20, "900 K": 9e+20}, "seebeck_coefficient_at_that_power_factor_microvolt_per_K": {"300 K": 171, "600 K": 181, "900 K": 186}, "gap_of_these_bands_eV": 5.0}, "structure": {"cell": {"a": 9.16, "b": 6.74, "c": 7.724, "beta": 114.88}, "sites": [["Bi", "4e", 0, 0.4465, 0.25], ["Zn", "4a", 0, 0, 0], ["F", "4e", 0, 0.0918, 0.25], ["F", "8f", 0.0033, 0.3071, 0.9582], ["F", "8f", 0.2357, 0.0091, 0.6194]], "relaxed_in": "r²SCAN", "starting_structure": "a calculated one from the Alexandria database"}, "ground_state": {"method": "r²SCAN", "program": "dft", "energy_above_hull_meV_per_atom": 61, "magnetic_order": "none"}, "notes_on_the_results": {"notes": ["The bands are r²SCAN's, corrected by a fit to HSE06's own levels at 38 k-points. Near the edges the fit misses a point that is left out of it by about 7 meV, on average.", "The bands have a gap of 5.00 eV, against a gap of 3.88 eV in r²SCAN with spin–orbit coupling.", "Within 0.3 eV of their top, the valence bands have maxima at the zone-boundary point k = (0.5, 0.5, 0) (one valley). Here k is in the reciprocal axes of the conventional cell. Valleys with a barrier of under 15 meV between them count as one.", "The values without an axis are for grains of all orientations side by side. In so low a symmetry the axes are the conductivity's principal ones, which are found anew at each doping and temperature. It can conduct under 5% as well along the third as it does at best, so the coefficient there is of little use.", "The remaining notes are on the crystal's structure and ground state.", "Learned potentials relaxed some other structures of this formula and put them higher, and DFT didn't calculate them, so one may still be lower."]}, "run_times": {"this_property": ["r²SCAN+SOC single point with band energies, 10 runs (14 atoms, 48 k-points): from 9 s (bands at 12 k-points) to 35 s (bands at 96 k-points) on 16 vCPUs, summing to 4.0 min.", "Gaussian-process model of a hybrid's correction to the bands, 3 runs: 2 s each on 4 vCPUs (AMD EPYC), summing to 6 s.", "HSE06+SOC single point with band energies, 2 runs (14 atoms, 18 k-points, light settings): 68 s (bands at 12 k-points) and 99 s (bands at 18 k-points) on 16 vCPUs (AMD EPYC).", "BoltzTraP2, band interpolation and Boltzmann transport (14 atoms, 4 bands, 579 irreducible k-points): 7 s on 4 vCPUs (AMD EPYC).", "BoltzTraP2, band interpolation and search for valleys (14 atoms, 4 bands, 579 irreducible k-points): 5 s on 4 vCPUs (AMD EPYC).", "Together these used 1.8 vCPU-hours."]}}